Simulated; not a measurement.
{"formula": "MgCoO3", "space_group": "Pnma", "property": "band gap", "method": {"name": "HSE06, without phonons or spin–orbit coupling", "program": "dft", "known_error": "In our tests on 44 magnetic insulators of 3d metals, HSE06 missed the measured gap, mostly an edge of absorption, by 0.7 eV on average, and was usually too wide."}, "notes": ["The least direct gap is taken within one spin.", "HSE06's band edges were sought on its k-mesh, at points where the ground state's bands lie at or near their edges, and where its own levels pointed to a narrower gap. So a place that symmetry doesn't fix is usually taken from those bands, and is only rough.", "HSE06 can hold up moments and open a false gap in a compound that is really a metal, as many with one d electron or a mixed valence are.", "Coordinates of k are in the reciprocal axes of the conventional cell.", "The remaining notes are on the crystal's structure and ground state.", "r²SCAN+U can choose the wrong magnetic order, or give one to a crystal that really has none."], "values": {"band_gap_eV": 1.27, "gap_type": "between opposite spins", "valence_top_at": "near k = (0.33, 0, 0)", "conduction_bottom_at": "zone-boundary point k = (0.5, 0, 0.5)", "least_direct_gap_eV": 1.57, "least_direct_gap_at": "Γ", "sizes_of_the_largest_moments_within_atomic_spheres_μB": {"Co": 0.97}}, "structure": {"cell": {"a": 5.125, "b": 7.069, "c": 4.855}, "sites": [["Mg", "4c", 0.0719, 0.25, 0.4782], ["Co", "4a", 0, 0, 0], ["O", "4c", 0.448, 0.25, 0.6272], ["O", "8d", 0.1894, 0.5655, 0.6907]], "relaxed_in": "r²SCAN+U (U = 2.3 eV on Co)", "starting_structure": "a calculated one from the Alexandria database"}, "ground_state": {"method": "r²SCAN+U", "program": "dft", "energy_above_hull_meV_per_atom": 170, "band_gap_eV": 0.45, "magnetic_order": "ferromagnetic"}, "notes_on_the_results": {"notes": ["The valence top is in the minority spin, and the conduction bottom in the other.", "The remaining notes are on the crystal's structure and ground state.", "Another structure of this formula, one from the Materials Project in space group P-1, lies 72 meV per atom below the crystal."]}, "run_times": {"this_property": ["HSE06 single point with band energies (20 atoms, 54 k-points, bands at 8 k-points, spin-polarised): 61 s on 16 vCPUs (AMD EPYC)."]}}